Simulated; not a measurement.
{"formula": "Zr4MnBi2", "space_group": "I4/mcm", "property": "altermagnetism and spin splitting", "method": {"name": "r²SCAN", "program": "dft", "known_error": "Its classing of a given order agreed with a second analysis for all 137 antiferromagnets in our tests, so it is as sure as the calculated order and structure."}, "notes": ["The values leave out spin–orbit coupling.", "The remaining notes are on the crystal's structure and ground state.", "r²SCAN can give a metal moments that are too large, or that the real one lacks, and can choose the wrong order."], "values": {"is_altermagnet": false, "largest_spin_moment_within_a_sphere_μB": 2.65}, "structure": {"cell": {"a": 11.17, "c": 5.363}, "sites": [["Zr", "16k", 0.0816, 0.1988, 0], ["Mn", "4a", 0, 0, 0.25], ["Bi", "8h", 0.1419, 0.6419, 0]], "relaxed_in": "r²SCAN", "starting_structure": "a calculated one, made by putting other elements into a structure from the Materials Project or the Crystallography Open Database and relaxing it with the learned potential PET-OMat"}, "ground_state": {"method": "r²SCAN", "program": "dft", "energy_above_hull_meV_per_atom": 0, "magnetic_order": "antiferromagnetic"}, "notes_on_the_results": {"notes": ["In the calculated order, spins are parallel out to 5.36 Å, and opposed in all of the Mn–Mn pairs at 7.90 Å and in none at 8.04 Å. The real crystal's pattern can be another.", "It isn't an altermagnet, since a translation takes one spin's atoms to the other's, which makes the two spins' bands the same at every k-point. None of the orders that were searched is one."]}}